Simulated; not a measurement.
{"formula": "Cs2NaIrH6", "space_group": "P-3m1", "property": "band gap", "method": {"name": "HSE06, without phonons or spin–orbit coupling, but for the values that name the coupling", "program": "our DFT code", "known_error": "In our tests on nine compounds of Pd, Pt or Ir without moments, none an oxide, fluoride or chloride, HSE06 missed the measured gap by 0.3 eV on average, either way."}, "notes": ["If this gap lies between the filled and the empty d levels of Ir, excitations within that shell can absorb light far below it.", "The change that spin–orbit coupling makes to the gap is from HSE06 made self-consistent with it."], "structure": {"cell": {"a": 6.338, "c": 5.601}, "sites": [["Cs", "2d", "1/3", "2/3", 0.2954], ["Na", "1a", 0, 0, 0], ["Ir", "1b", 0, 0, 0.5], ["H", "6i", 0.1269, 0.8731, 0.6694]], "relaxed_in": "r²SCAN", "starting_structure": "a guess, made by putting other elements into another crystal's structure, and relaxing or resizing it with learned potentials"}, "values": {"band_gap_eV": 3.88, "gap_type": "direct", "valence_top_at": "Γ", "conduction_bottom_at": "Γ", "least_direct_gap_eV": 3.88, "band_gap_with_spin_orbit_eV": 3.49, "gap_type_with_spin_orbit": "indirect", "least_direct_gap_with_spin_orbit_eV": 3.53}, "ground_state": {"method": "r²SCAN", "program": "our DFT code", "energy_above_hull_meV_per_atom": 0, "band_gap_eV": 3.02, "band_gap_with_spin_orbit_eV": 2.67, "magnetic_order": "none"}, "repeats": [{"of": "relaxation and ground state", "report": ["VASP relaxed Cs₂NaIrH₆ again in r²SCAN, from our DFT code's structure but with its own starting spins, with VASP's own PAW files and energies of the elements. Our DFT code's values are in brackets.", "It has space group P-3m1, with a = 6.337 Å (6.338 Å), c = 5.598 Å (5.601 Å), and no atom shifted by more than 0.003 Å within the cell.", "Formation energy: −0.465 eV per atom (−0.462).", "Volume: 19.47 Å³ per atom (19.49).", "Gap in HSE06: 3.89 eV (3.88).", "Gap in r²SCAN: 3.01 eV (3.02).", "For the gap, VASP ran HSE06 on a coarse k-mesh. Its gap is corrected by the change in our DFT code's from that mesh to the ground state's, which is under 0.01 eV."], "run_times": {"this_calculation": ["The learned potential PET-OMat, finite-difference Hessian to precondition DFT's relaxation (10 atoms): 10 s on 4 vCPUs (Intel Xeon).", "Our DFT code, HSE06 single point with band energies (10 atoms, 18 k-points, bands at 1 k-point): 5 s on 16 vCPUs (Intel Xeon)."]}}], "run_times": {"this_property": ["Our DFT code, HSE06 single point with band energies, 2 runs (10 atoms): 8 s (36 k-points, bands at 2 k-points) and 8 s (3×3×3 k-mesh, bands at 1 k-point) on 16 vCPUs.", "Our DFT code, HSE06+SOC single point with band energies (10 atoms, 3×3×3 k-mesh, bands at 1 k-point): 31 s on 16 vCPUs (Intel Xeon).", "Together these used 13 vCPU-minutes."]}}